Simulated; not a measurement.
{"formula": "CsAuTe3", "space_group": "C2/c", "property": "electric field gradients and quadrupole couplings", "method": {"name": "r²SCAN+rVV10", "program": "dft", "known_error": "These runs use's own PAW data, which differ from the ground state's."}, "notes": ["The gradients are for atoms at rest. Vzz is the tensor's principal value of largest size. A coupling is the size of eQVzz/h, for the isotope's tabulated quadrupole moment Q (Stone, IAEA, INDC(NDS)-0833, 2021). A site's number counts its element's sites in the structure's order.", "Spin–orbit coupling is left out, which can move the gradients at and beside Au and Te. In our tests it moved some heavy elements' by next to nothing, and Bi's in Bi₂Se₃ by over half.", "The remaining notes are on the crystal's structure and ground state.", "Without spin–orbit coupling, a narrow gap in r²SCAN+rVV10 of a compound of Sb, Te, Hg or Tl can be too wide as well as too narrow."], "caution": "Some of these results are doubtful; see the notes after them.", "values": {"sites": {"Cs": {"Vzz_1e21_V_per_m2": -2.75, "asymmetry": 0.82, "isotope": "133Cs", "quadrupole_coupling_size_MHz": 0.228, "highest_NQR_line_MHz": 0.045}, "Au": {"Vzz_1e21_V_per_m2": -42.5, "asymmetry": 0.01, "Vzz_axis": "towards a neighbouring Te", "isotope": "197Au", "quadrupole_coupling_size_MHz": 562, "highest_NQR_line_MHz": 281}, "Te1": {"Vzz_1e21_V_per_m2": -78.2, "asymmetry": 0.31}, "Te2": {"Vzz_1e21_V_per_m2": 66.5, "asymmetry": 0.76}}}, "structure": {"cell": {"a": 7.228, "b": 12.937, "c": 8.243, "beta": 103.09}, "sites": [["Cs", "4e", 0, 0.1765, 0.25], ["Au", "4e", 0, 0.451, 0.25], ["Te", "4e", 0, 0.799, 0.25], ["Te", "8f", 0.2324, 0.4319, 0.0506]], "relaxed_in": "r²SCAN+rVV10", "starting_structure": "a calculated one, made by putting other elements into a structure from the Materials Project or the Crystallography Open Database and relaxing it with the learned potential PET-OMat"}, "ground_state": {"method": "r²SCAN+rVV10", "program": "dft", "energy_above_hull_meV_per_atom": 16, "magnetic_order": "none"}, "notes_on_the_results": {"notes": ["By Löwdin's projections in the DFT code, Au's d orbitals hold 9.70 electrons, and dxy + dx²−y² − (dxz + dyz)/2 − dz² is +0.15, with z along the axis of Vzz. These counts move charge from anions to cations, so they compare only between sites with like neighbours, and to about 0.03 electron. A positive imbalance makes Vzz more positive, but uneven p orbitals, which aren't counted, often outweigh it.", "The gradient at Au is less sure than the known error says. Those of linear gold(I) were 11 to 38% too small, and those of square-planar gold(III) up to 1.9 mm/s off, most of all where the measured one is near zero.", "Where the asymmetry is near 1, Vzz's sign and axis say little."]}, "run_times": {"this_property": ["r²SCAN+rVV10 single point with electric field gradients (10 atoms, 108 k-points): 46 s on 4 vCPUs (Intel Xeon).", "r²SCAN+rVV10 single point (10 atoms, 108 k-points): 15 s on 16 vCPUs (AMD EPYC).", "Together these used 7.1 vCPU-minutes."]}}